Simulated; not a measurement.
{"formula": "Sr2AgSb", "space_group": "Amm2", "property": "Bader charges", "method": {"name": "r²SCAN+rVV10, with Bader's analysis of the density", "program": "our DFT code", "known_error": "In our tests on over 100 crystals, our DFT code's and VASP's mean charges of an element differed by 0.01 e in the median, and by about 0.3 e at most, in perchlorates, where our DFT code's match a calculation with all the electrons."}, "notes": ["A Bader charge is not an oxidation state: in a salt it's usually smaller, and in an alloy it also counts how the atoms share the space.", "Our own script averages the atoms' charges, and gives any maximum of the density on a bond between two like atoms of a non-metal or metalloid to those atoms.", "Electrons between the atoms, as in an electride, count as an atom's unless the density has a maximum there.", "The values leave out spin–orbit coupling."], "caution": "The crystal's structure or ground state is in some doubt; see the notes after the results.", "values": {"mean_charges_e": {"Sr": 1.36, "Ag": -1.1, "Sb": -1.62}, "mean_basin_volumes_Å3": {"Sr": 22.0, "Ag": 38.9, "Sb": 46.5}}, "structure": {"cell": {"a": 4.74, "b": 4.523, "c": 12.088}, "sites": [["Sr", "2a", 0, 0, 0], ["Sr", "2b", 0.5, 0, 0.2782], ["Ag", "2a", 0, 0, 0.7156], ["Sb", "2b", 0.5, 0, 0.5621]], "relaxed_in": "r²SCAN+rVV10", "starting_structure": "a calculated one from the Alexandria database"}, "ground_state": {"method": "r²SCAN+rVV10", "program": "our DFT code", "energy_above_hull_meV_per_atom": 101, "magnetic_order": "none"}, "notes_on_the_results": {"notes": ["The remaining notes are on the crystal's structure and ground state.", "Another structure of this formula, one built by analogy with a form of Sr₂AuSb, in space group Fm-3m, lies 16 meV per atom below the crystal.", "The ground state's bands, in r²SCAN+rVV10, touch or overlap only slightly, and that functional can close a real gap."]}, "run_times": {"this_property": ["Our DFT code, r²SCAN+rVV10 single point with Bader charges (4 atoms, 1,600 k-points): 17 s on 16 vCPUs (Intel Xeon)."]}}